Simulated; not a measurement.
{"formula": "SrGa2S4", "space_group": "Fddd", "property": "infrared spectrum", "method": {"name": "r²SCAN, from the harmonic vibrations at Γ and the Born charges", "program": "dft", "known_error": "In our tests of r²SCAN on 200 measured infrared and Raman lines of 41 crystals, half of the frequencies were within 1.6% and nine in ten within 7%, soft ones worst, but no intensity was compared with a measurement."}, "notes": ["By symmetry, the optical modes are 19Ag + 21B1g + 22B2g + 22B3g, seen in Raman spectra alone; 20B1u + 21B2u + 21B3u, seen in infrared spectra alone; and 19Au, seen in neither.", "Only a few kinds of bond are examined in naming a mode's motion, so it may also stretch others.", "The lines are at their harmonic, transverse frequencies. Stability away from Γ wasn't calculated. Intensities are areas, averaged over directions and for a mole of the formula as it's written. A relative one has the largest as 100, and is null where symmetry forbids the line. Brackets give the direction of the field that is absorbed. Only the main shares of the kinetic energy are given.", "The remaining notes are on the crystal's structure and ground state.", "The gap in r²SCAN is typically 20 to 30% too narrow, by our tests."], "caution": "Some of these results are doubtful; see the notes after them.", "values": {"infrared_active_lines": 62, "strongest_line_cm-1": 335, "its_intensity_km_per_mol": 230, "total_intensity_km_per_mol": 2207, "highest_polar_longitudinal_frequency_cm-1": 407, "lines": [{"frequency_cm-1": 57, "symmetry": "B3u (∥ a)", "relative_intensity": 0, "raman_active": false, "kinetic_energy": "Ga 58%, S 39%"}, {"frequency_cm-1": 66, "symmetry": "B2u (∥ b)", "relative_intensity": 0, "raman_active": false, "kinetic_energy": "Ga 55%, S 37%"}, {"frequency_cm-1": 67, "symmetry": "B3g", "relative_intensity": null, "raman_active": true, "kinetic_energy": "Sr 51%, S 27%, Ga 22%"}, {"frequency_cm-1": 68, "symmetry": "B1g", "relative_intensity": null, "raman_active": true, "kinetic_energy": "Sr 53%, S 34%"}, {"frequency_cm-1": 69, "symmetry": "B2g", "relative_intensity": null, "raman_active": true, "kinetic_energy": "Ga 36%, Sr 33%, S 31%"}, {"frequency_cm-1": 69, "symmetry": "B3u (∥ a)", "relative_intensity": 0, "raman_active": false, "kinetic_energy": "Sr 43%, Ga 34%, S 22%"}, {"frequency_cm-1": 71, "symmetry": "B3g", "relative_intensity": null, "raman_active": true, "kinetic_energy": "Sr 73%"}, {"frequency_cm-1": 71, "symmetry": "B2u (∥ b)", "relative_intensity": 0, "raman_active": false, "kinetic_energy": "Sr 39%, Ga 38%, S 22%"}, {"frequency_cm-1": 73, "symmetry": "B1u (∥ c)", "relative_intensity": 0, "raman_active": false, "kinetic_energy": "Ga 44%, Sr 29%, S 27%"}, {"frequency_cm-1": 74, "symmetry": "B2u (∥ b)", "relative_intensity": 0, "raman_active": false, "kinetic_energy": "Ga 44%, Sr 36%, S 20%"}, {"frequency_cm-1": 75, "symmetry": "B3u (∥ a)", "relative_intensity": 0, "raman_active": false, "kinetic_energy": "Ga 47%, Sr 27%, S 26%"}, {"frequency_cm-1": 75, "symmetry": "Au", "relative_intensity": null, "raman_active": false, "kinetic_energy": "Sr 41%, Ga 36%, S 23%"}, {"frequency_cm-1": 78, "symmetry": "B2g", "relative_intensity": null, "raman_active": true, "kinetic_energy": "Sr 67%, S 20%"}, {"frequency_cm-1": 79, "symmetry": "B3g", "relative_intensity": null, "raman_active": true, "kinetic_energy": "Sr 62%, S 21%, Ga 17%"}, {"frequency_cm-1": 79, "symmetry": "B3u (∥ a)", "relative_intensity": 0, "raman_active": false, "kinetic_energy": "Sr 73%"}, {"frequency_cm-1": 79, "symmetry": "B2u (∥ b)", "relative_intensity": 0, "raman_active": false, "kinetic_energy": "Sr 60%, Ga 23%, S 17%"}, {"frequency_cm-1": 79, "symmetry": "B2g", "relative_intensity": null, "raman_active": true, "kinetic_energy": "Sr 85%"}, {"frequency_cm-1": 79, "symmetry": "B1g", "relative_intensity": null, "raman_active": true, "kinetic_energy": "Sr 49%, S 28%, Ga 23%"}, {"frequency_cm-1": 80, "symmetry": "Ag", "relative_intensity": null, "raman_active": true, "kinetic_energy": "Sr 48%, S 31%, Ga 21%"}, {"frequency_cm-1": 80, "symmetry": "B1u (∥ c)", "relative_intensity": 0, "raman_active": false, "kinetic_energy": "Ga 61%, S 30%"}, {"frequency_cm-1": 81, "symmetry": "Au", "relative_intensity": null, "raman_active": false, "kinetic_energy": "Ga 66%, S 33%"}, {"frequency_cm-1": 82, "symmetry": "B3g", "relative_intensity": null, "raman_active": true, "kinetic_energy": "Sr 80%"}, {"frequency_cm-1": 83, "symmetry": "B1u (∥ c)", "relative_intensity": 0, "raman_active": false, "kinetic_energy": "Ga 48%, S 29%, Sr 23%"}, {"frequency_cm-1": 84, "symmetry": "Au", "relative_intensity": null, "raman_active": false, "kinetic_energy": "Ga 61%, S 32%"}, {"frequency_cm-1": 87, "symmetry": "B3u (∥ a)", "relative_intensity": 0, "raman_active": false, "kinetic_energy": "Sr 58%, S 23%, Ga 19%"}, {"frequency_cm-1": 90, "symmetry": "B1g", "relative_intensity": null, "raman_active": true, "kinetic_energy": "Ga 70%, S 27%"}, {"frequency_cm-1": 91, "symmetry": "Ag", "relative_intensity": null, "raman_active": true, "kinetic_energy": "Ga 71%, S 28%"}, {"frequency_cm-1": 91, "symmetry": "B2u (∥ b)", "relative_intensity": 4, "raman_active": false, "kinetic_energy": "Sr 38%, S 32%, Ga 30%"}, {"frequency_cm-1": 91, "symmetry": "Au", "relative_intensity": null, "raman_active": false, "kinetic_energy": "Ga 70%, S 28%"}, {"frequency_cm-1": 92, "symmetry": "B3u (∥ a)", "relative_intensity": 7, "raman_active": false, "kinetic_energy": "Sr 51%, Ga 28%, S 21%"}, {"frequency_cm-1": 93, "symmetry": "B1u (∥ c)", "relative_intensity": 0, "raman_active": false, "kinetic_energy": "Sr 47%, Ga 35%, S 18%"}, {"frequency_cm-1": 96, "symmetry": "Ag", "relative_intensity": null, "raman_active": true, "kinetic_energy": "Ga 52%, S 43%"}, {"frequency_cm-1": 103, "symmetry": "B3u (∥ a)", "relative_intensity": 4, "raman_active": false, "kinetic_energy": "Ga 38%, Sr 34%, S 28%"}, {"frequency_cm-1": 104, "symmetry": "B2g", "relative_intensity": null, "raman_active": true, "kinetic_energy": "Ga 46%, Sr 40%"}, {"frequency_cm-1": 104, "symmetry": "B1g", "relative_intensity": null, "raman_active": true, "kinetic_energy": "Ga 48%, Sr 33%, S 19%"}, {"frequency_cm-1": 106, "symmetry": "B3g", "relative_intensity": null, "raman_active": true, "kinetic_energy": "Sr 46%, Ga 39%"}, {"frequency_cm-1": 106, "symmetry": "Ag", "relative_intensity": null, "raman_active": true, "kinetic_energy": "Ga 54%, Sr 24%, S 23%"}, {"frequency_cm-1": 108, "symmetry": "B1u (∥ c)", "relative_intensity": 2, "raman_active": false, "kinetic_energy": "Ga 52%, S 30%, Sr 18%"}, {"frequency_cm-1": 108, "symmetry": "B2g", "relative_intensity": null, "raman_active": true, "kinetic_energy": "Sr 55%, Ga 34%"}, {"frequency_cm-1": 108, "symmetry": "Au", "relative_intensity": null, "raman_active": false, "kinetic_energy": "Ga 54%, S 30%, Sr 15%"}, {"frequency_cm-1": 110, "symmetry": "B1g", "relative_intensity": null, "raman_active": true, "kinetic_energy": "Ga 56%, Sr 23%, S 21%"}, {"frequency_cm-1": 110, "symmetry": "B1u (∥ c)", "relative_intensity": 17, "raman_active": false, "kinetic_energy": "Sr 61%, Ga 25%"}, {"frequency_cm-1": 112, "symmetry": "B3g", "relative_intensity": null, "raman_active": true, "kinetic_energy": "Ga 66%, S 24%"}, {"frequency_cm-1": 112, "symmetry": "B2u (∥ b)", "relative_intensity": 6, "raman_active": false, "kinetic_energy": "Sr 54%, Ga 32%"}, {"frequency_cm-1": 118, "symmetry": "B2u (∥ b)", "relative_intensity": 0, "raman_active": false, "kinetic_energy": "Sr 45%, Ga 28%, S 27%"}, {"frequency_cm-1": 118, "symmetry": "B2g", "relative_intensity": null, "raman_active": true, "kinetic_energy": "Ga 71%, S 21%"}, {"frequency_cm-1": 119, "symmetry": "B3g", "relative_intensity": null, "raman_active": true, "kinetic_energy": "Ga 67%, S 20%"}, {"frequency_cm-1": 120, "symmetry": "B3u (∥ a)", "relative_intensity": 0, "raman_active": false, "kinetic_energy": "Sr 53%, S 24%, Ga 23%"}, {"frequency_cm-1": 123, "symmetry": "Au", "relative_intensity": null, "raman_active": false, "kinetic_energy": "Ga 54%, S 44%"}, {"frequency_cm-1": 125, "symmetry": "B2g", "relative_intensity": null, "raman_active": true, "kinetic_energy": "Ga 51%, Sr 26%, S 22%"}, {"frequency_cm-1": 127, "symmetry": "B2u (∥ b)", "relative_intensity": 0, "raman_active": false, "kinetic_energy": "Sr 63%, Ga 20%, S 17%"}, {"frequency_cm-1": 129, "symmetry": "B3g", "relative_intensity": null, "raman_active": true, "kinetic_energy": "Ga 49%, Sr 32%, S 19%"}, {"frequency_cm-1": 130, "symmetry": "B1u (∥ c)", "relative_intensity": 0, "raman_active": false, "kinetic_energy": "S 44%, Ga 36%, Sr 19%"}, {"frequency_cm-1": 132, "symmetry": "B1g", "relative_intensity": null, "raman_active": true, "kinetic_energy": "Sr 93%"}, {"frequency_cm-1": 134, "symmetry": "Au", "relative_intensity": null, "raman_active": false, "kinetic_energy": "S 44%, Ga 42%"}, {"frequency_cm-1": 136, "symmetry": "B2g", "relative_intensity": null, "raman_active": true, "kinetic_energy": "Sr 50%, Ga 33%, S 17%"}, {"frequency_cm-1": 140, "symmetry": "B2u (∥ b)", "relative_intensity": 4, "raman_active": false, "kinetic_energy": "Ga 58%, S 25%, Sr 16%"}, {"frequency_cm-1": 142, "symmetry": "B3u (∥ a)", "relative_intensity": 9, "raman_active": false, "kinetic_energy": "Ga 56%, S 27%, Sr 17%"}, {"frequency_cm-1": 143, "symmetry": "B1u (∥ c)", "relative_intensity": 0, "raman_active": false, "kinetic_energy": "Sr 37%, S 35%, Ga 29%"}, {"frequency_cm-1": 148, "symmetry": "B2g", "relative_intensity": null, "raman_active": true, "kinetic_energy": "S 85%"}, {"frequency_cm-1": 149, "symmetry": "B3g", "relative_intensity": null, "raman_active": true, "kinetic_energy": "S 89%"}, {"frequency_cm-1": 152, "symmetry": "B1g", "relative_intensity": null, "raman_active": true, "kinetic_energy": "S 52%, Ga 45%"}, {"frequency_cm-1": 153, "symmetry": "Ag", "relative_intensity": null, "raman_active": true, "kinetic_energy": "S 57%, Ga 41%"}, {"frequency_cm-1": 155, "symmetry": "Ag", "relative_intensity": null, "raman_active": true, "kinetic_energy": "S 60%, Ga 38%"}, {"frequency_cm-1": 162, "symmetry": "B1g", "relative_intensity": null, "raman_active": true, "kinetic_energy": "S 68%, Ga 20%"}, {"frequency_cm-1": 164, "symmetry": "B1g", "relative_intensity": null, "raman_active": true, "kinetic_energy": "S 83%"}, {"frequency_cm-1": 165, "symmetry": "Ag", "relative_intensity": null, "raman_active": true, "kinetic_energy": "S 71%, Ga 16%"}, {"frequency_cm-1": 170, "symmetry": "B2u (∥ b)", "relative_intensity": 0, "raman_active": false, "kinetic_energy": "S 94%"}, {"frequency_cm-1": 172, "symmetry": "B1g", "relative_intensity": null, "raman_active": true, "kinetic_energy": "Ga 78%, S 21%"}, {"frequency_cm-1": 172, "symmetry": "B3u (∥ a)", "relative_intensity": 0, "raman_active": false, "kinetic_energy": "S 90%"}, {"frequency_cm-1": 172, "symmetry": "Ag", "relative_intensity": null, "raman_active": true, "kinetic_energy": "Ga 78%, S 21%"}, {"frequency_cm-1": 173, "symmetry": "B1u (∥ c)", "relative_intensity": 3, "raman_active": false, "kinetic_energy": "S 82%, Sr 17%"}, {"frequency_cm-1": 174, "symmetry": "Au", "relative_intensity": null, "raman_active": false, "kinetic_energy": "S 83%, Sr 16%"}, {"frequency_cm-1": 177, "symmetry": "B3g", "relative_intensity": null, "raman_active": true, "kinetic_energy": "S 94%"}, {"frequency_cm-1": 177, "symmetry": "B2g", "relative_intensity": null, "raman_active": true, "kinetic_energy": "S 74%, Ga 25%"}, {"frequency_cm-1": 178, "symmetry": "B2u (∥ b)", "relative_intensity": 0, "raman_active": false, "kinetic_energy": "S 96%"}, {"frequency_cm-1": 178, "symmetry": "B2g", "relative_intensity": null, "raman_active": true, "kinetic_energy": "Ga 53%, S 46%"}, {"frequency_cm-1": 178, "symmetry": "B3g", "relative_intensity": null, "raman_active": true, "kinetic_energy": "S 70%, Ga 28%"}, {"frequency_cm-1": 181, "symmetry": "B3g", "relative_intensity": null, "raman_active": true, "kinetic_energy": "S 52%, Ga 46%"}, {"frequency_cm-1": 182, "symmetry": "B2g", "relative_intensity": null, "raman_active": true, "kinetic_energy": "Ga 53%, S 43%"}, {"frequency_cm-1": 182, "symmetry": "B3u (∥ a)", "relative_intensity": 0, "raman_active": false, "kinetic_energy": "S 90%"}, {"frequency_cm-1": 186, "symmetry": "B3g", "relative_intensity": null, "raman_active": true, "kinetic_energy": "Ga 51%, S 41%"}, {"frequency_cm-1": 187, "symmetry": "Ag", "relative_intensity": null, "raman_active": true, "kinetic_energy": "Ga 67%, S 33%"}, {"frequency_cm-1": 189, "symmetry": "B2g", "relative_intensity": null, "raman_active": true, "kinetic_energy": "S 81%"}, {"frequency_cm-1": 190, "symmetry": "Au", "relative_intensity": null, "raman_active": false, "kinetic_energy": "S 99%"}, {"frequency_cm-1": 191, "symmetry": "B1g", "relative_intensity": null, "raman_active": true, "kinetic_energy": "Ga 58%, S 37%"}, {"frequency_cm-1": 193, "symmetry": "B1u (∥ c)", "relative_intensity": 71, "raman_active": false, "kinetic_energy": "S 83%"}, {"frequency_cm-1": 193, "symmetry": "B1g", "relative_intensity": null, "raman_active": true, "kinetic_energy": "S 79%"}, {"frequency_cm-1": 195, "symmetry": "B3g", "relative_intensity": null, "raman_active": true, "kinetic_energy": "S 80%"}, {"frequency_cm-1": 196, "symmetry": "B2g", "relative_intensity": null, "raman_active": true, "kinetic_energy": "S 89%"}, {"frequency_cm-1": 198, "symmetry": "B1g", "relative_intensity": null, "raman_active": true, "kinetic_energy": "S 85%"}, {"frequency_cm-1": 201, "symmetry": "Ag", "relative_intensity": null, "raman_active": true, "kinetic_energy": "S 89%"}, {"frequency_cm-1": 204, "symmetry": "Ag", "relative_intensity": null, "raman_active": true, "kinetic_energy": "S 91%"}, {"frequency_cm-1": 205, "symmetry": "B1u (∥ c)", "relative_intensity": 0, "raman_active": false, "kinetic_energy": "S 87%"}, {"frequency_cm-1": 206, "symmetry": "B3u (∥ a)", "relative_intensity": 14, "raman_active": false, "kinetic_energy": "S 82%"}, {"frequency_cm-1": 208, "symmetry": "B3u (∥ a)", "relative_intensity": 20, "raman_active": false, "kinetic_energy": "S 77%, Ga 20%"}, {"frequency_cm-1": 208, "symmetry": "B2u (∥ b)", "relative_intensity": 21, "raman_active": false, "kinetic_energy": "S 81%"}, {"frequency_cm-1": 209, "symmetry": "B1u (∥ c)", "relative_intensity": 0, "raman_active": false, "kinetic_energy": "S 85%"}, {"frequency_cm-1": 209, "symmetry": "Au", "relative_intensity": null, "raman_active": false, "kinetic_energy": "S 89%"}, {"frequency_cm-1": 213, "symmetry": "Au", "relative_intensity": null, "raman_active": false, "kinetic_energy": "S 91%"}, {"frequency_cm-1": 213, "symmetry": "B2u (∥ b)", "relative_intensity": 96, "raman_active": false, "kinetic_energy": "S 77%, Ga 16%"}, {"frequency_cm-1": 268, "symmetry": "B3u (∥ a)", "relative_intensity": 12, "raman_active": false, "kinetic_energy": "S 86%", "motion": "stretches Ga–S"}, {"frequency_cm-1": 268, "symmetry": "B2u (∥ b)", "relative_intensity": 33, "raman_active": false, "kinetic_energy": "S 86%", "motion": "stretches Ga–S"}, {"frequency_cm-1": 278, "symmetry": "B1g", "relative_intensity": null, "raman_active": true, "kinetic_energy": "S 71%, Ga 28%", "motion": "stretches Ga–S"}, {"frequency_cm-1": 279, "symmetry": "Ag", "relative_intensity": null, "raman_active": true, "kinetic_energy": "S 72%, Ga 28%", "motion": "stretches Ga–S"}, {"frequency_cm-1": 282, "symmetry": "B3g", "relative_intensity": null, "raman_active": true, "kinetic_energy": "S 79%, Ga 20%", "motion": "stretches Ga–S"}, {"frequency_cm-1": 285, "symmetry": "B1u (∥ c)", "relative_intensity": 0, "raman_active": false, "kinetic_energy": "S 84%, Ga 16%", "motion": "stretches Ga–S"}, {"frequency_cm-1": 285, "symmetry": "B1g", "relative_intensity": null, "raman_active": true, "kinetic_energy": "S 81%, Ga 19%", "motion": "stretches Ga–S"}, {"frequency_cm-1": 287, "symmetry": "Au", "relative_intensity": null, "raman_active": false, "kinetic_energy": "S 85%, Ga 15%", "motion": "stretches Ga–S"}, {"frequency_cm-1": 288, "symmetry": "B1u (∥ c)", "relative_intensity": 0, "raman_active": false, "kinetic_energy": "S 84%, Ga 15%", "motion": "stretches Ga–S"}, {"frequency_cm-1": 290, "symmetry": "B3u (∥ a)", "relative_intensity": 97, "raman_active": false, "kinetic_energy": "S 80%, Ga 20%", "motion": "stretches Ga–S"}, {"frequency_cm-1": 291, "symmetry": "B2g", "relative_intensity": null, "raman_active": true, "kinetic_energy": "S 82%, Ga 17%", "motion": "stretches Ga–S"}, {"frequency_cm-1": 292, "symmetry": "Ag", "relative_intensity": null, "raman_active": true, "kinetic_energy": "S 83%, Ga 17%", "motion": "stretches Ga–S"}, {"frequency_cm-1": 292, "symmetry": "B1g", "relative_intensity": null, "raman_active": true, "kinetic_energy": "S 82%, Ga 18%", "motion": "stretches Ga–S"}, {"frequency_cm-1": 293, "symmetry": "B3g", "relative_intensity": null, "raman_active": true, "kinetic_energy": "S 83%, Ga 17%", "motion": "stretches Ga–S"}, {"frequency_cm-1": 296, "symmetry": "Au", "relative_intensity": null, "raman_active": false, "kinetic_energy": "S 85%", "motion": "stretches Ga–S"}, {"frequency_cm-1": 298, "symmetry": "B2g", "relative_intensity": null, "raman_active": true, "kinetic_energy": "S 83%, Ga 16%", "motion": "stretches Ga–S"}, {"frequency_cm-1": 300, "symmetry": "B2u (∥ b)", "relative_intensity": 44, "raman_active": false, "kinetic_energy": "S 82%, Ga 18%", "motion": "stretches Ga–S"}, {"frequency_cm-1": 301, "symmetry": "Ag", "relative_intensity": null, "raman_active": true, "kinetic_energy": "S 85%, Ga 15%", "motion": "stretches Ga–S"}, {"frequency_cm-1": 308, "symmetry": "B3g", "relative_intensity": null, "raman_active": true, "kinetic_energy": "S 71%, Ga 29%", "motion": "stretches Ga–S"}, {"frequency_cm-1": 308, "symmetry": "B2g", "relative_intensity": null, "raman_active": true, "kinetic_energy": "S 72%, Ga 28%", "motion": "stretches Ga–S"}, {"frequency_cm-1": 309, "symmetry": "B3g", "relative_intensity": null, "raman_active": true, "kinetic_energy": "S 72%, Ga 28%", "motion": "stretches Ga–S"}, {"frequency_cm-1": 309, "symmetry": "B2g", "relative_intensity": null, "raman_active": true, "kinetic_energy": "S 70%, Ga 30%", "motion": "stretches Ga–S"}, {"frequency_cm-1": 315, "symmetry": "B3u (∥ a)", "relative_intensity": 46, "raman_active": false, "kinetic_energy": "S 69%, Ga 31%", "motion": "stretches Ga–S"}, {"frequency_cm-1": 316, "symmetry": "B2u (∥ b)", "relative_intensity": 45, "raman_active": false, "kinetic_energy": "S 70%, Ga 30%", "motion": "stretches Ga–S"}, {"frequency_cm-1": 326, "symmetry": "B1u (∥ c)", "relative_intensity": 1, "raman_active": false, "kinetic_energy": "S 65%, Ga 35%", "motion": "stretches Ga–S"}, {"frequency_cm-1": 327, "symmetry": "B3u (∥ a)", "relative_intensity": 60, "raman_active": false, "kinetic_energy": "S 66%, Ga 34%", "motion": "stretches Ga–S"}, {"frequency_cm-1": 328, "symmetry": "B2u (∥ b)", "relative_intensity": 35, "raman_active": false, "kinetic_energy": "S 65%, Ga 35%", "motion": "stretches Ga–S"}, {"frequency_cm-1": 329, "symmetry": "Au", "relative_intensity": null, "raman_active": false, "kinetic_energy": "S 66%, Ga 34%", "motion": "stretches Ga–S"}, {"frequency_cm-1": 330, "symmetry": "B1u (∥ c)", "relative_intensity": 28, "raman_active": false, "kinetic_energy": "S 67%, Ga 33%", "motion": "stretches Ga–S"}, {"frequency_cm-1": 333, "symmetry": "B3u (∥ a)", "relative_intensity": 0, "raman_active": false, "kinetic_energy": "S 68%, Ga 32%", "motion": "stretches Ga–S"}, {"frequency_cm-1": 335, "symmetry": "B1u (∥ c)", "relative_intensity": 100, "raman_active": false, "kinetic_energy": "S 68%, Ga 32%", "motion": "stretches Ga–S"}, {"frequency_cm-1": 335, "symmetry": "Au", "relative_intensity": null, "raman_active": false, "kinetic_energy": "S 69%, Ga 31%", "motion": "stretches Ga–S"}, {"frequency_cm-1": 336, "symmetry": "Ag", "relative_intensity": null, "raman_active": true, "kinetic_energy": "S 77%, Ga 23%", "motion": "stretches Ga–S"}, {"frequency_cm-1": 336, "symmetry": "B1g", "relative_intensity": null, "raman_active": true, "kinetic_energy": "S 77%, Ga 23%", "motion": "stretches Ga–S"}, {"frequency_cm-1": 352, "symmetry": "B2u (∥ b)", "relative_intensity": 7, "raman_active": false, "kinetic_energy": "S 68%, Ga 31%", "motion": "stretches Ga–S"}, {"frequency_cm-1": 352, "symmetry": "B3u (∥ a)", "relative_intensity": 6, "raman_active": false, "kinetic_energy": "S 68%, Ga 32%", "motion": "stretches Ga–S"}, {"frequency_cm-1": 353, "symmetry": "Au", "relative_intensity": null, "raman_active": false, "kinetic_energy": "S 69%, Ga 31%", "motion": "stretches Ga–S"}, {"frequency_cm-1": 354, "symmetry": "B1u (∥ c)", "relative_intensity": 0, "raman_active": false, "kinetic_energy": "S 68%, Ga 32%", "motion": "stretches Ga–S"}, {"frequency_cm-1": 355, "symmetry": "Ag", "relative_intensity": null, "raman_active": true, "kinetic_energy": "S 92%", "motion": "stretches Ga–S"}, {"frequency_cm-1": 355, "symmetry": "B1g", "relative_intensity": null, "raman_active": true, "kinetic_energy": "S 92%", "motion": "stretches Ga–S"}, {"frequency_cm-1": 355, "symmetry": "B3g", "relative_intensity": null, "raman_active": true, "kinetic_energy": "S 89%", "motion": "stretches Ga–S"}, {"frequency_cm-1": 358, "symmetry": "Ag", "relative_intensity": null, "raman_active": true, "kinetic_energy": "S 97%", "motion": "stretches Ga–S"}, {"frequency_cm-1": 359, "symmetry": "B1g", "relative_intensity": null, "raman_active": true, "kinetic_energy": "S 95%", "motion": "stretches Ga–S"}, {"frequency_cm-1": 360, "symmetry": "B2g", "relative_intensity": null, "raman_active": true, "kinetic_energy": "S 89%", "motion": "stretches Ga–S"}, {"frequency_cm-1": 361, "symmetry": "B3g", "relative_intensity": null, "raman_active": true, "kinetic_energy": "S 86%", "motion": "stretches Ga–S"}, {"frequency_cm-1": 361, "symmetry": "B2u (∥ b)", "relative_intensity": 0, "raman_active": false, "kinetic_energy": "S 67%, Ga 33%", "motion": "stretches Ga–S"}, {"frequency_cm-1": 362, "symmetry": "B2g", "relative_intensity": null, "raman_active": true, "kinetic_energy": "S 88%", "motion": "stretches Ga–S"}, {"frequency_cm-1": 367, "symmetry": "Au", "relative_intensity": null, "raman_active": false, "kinetic_energy": "S 68%, Ga 32%", "motion": "stretches Ga–S"}, {"frequency_cm-1": 371, "symmetry": "B3u (∥ a)", "relative_intensity": 89, "raman_active": false, "kinetic_energy": "S 82%, Ga 18%", "motion": "stretches Ga–S"}, {"frequency_cm-1": 371, "symmetry": "B2u (∥ b)", "relative_intensity": 0, "raman_active": false, "kinetic_energy": "S 82%, Ga 18%", "motion": "stretches Ga–S"}, {"frequency_cm-1": 377, "symmetry": "B3u (∥ a)", "relative_intensity": 19, "raman_active": false, "kinetic_energy": "S 84%, Ga 16%", "motion": "stretches Ga–S"}, {"frequency_cm-1": 377, "symmetry": "B2u (∥ b)", "relative_intensity": 57, "raman_active": false, "kinetic_energy": "S 83%, Ga 17%", "motion": "stretches Ga–S"}, {"frequency_cm-1": 387, "symmetry": "B1u (∥ c)", "relative_intensity": 0, "raman_active": false, "kinetic_energy": "S 81%, Ga 19%", "motion": "stretches Ga–S"}, {"frequency_cm-1": 387, "symmetry": "Au", "relative_intensity": null, "raman_active": false, "kinetic_energy": "S 81%, Ga 19%", "motion": "stretches Ga–S"}, {"frequency_cm-1": 389, "symmetry": "B1u (∥ c)", "relative_intensity": 0, "raman_active": false, "kinetic_energy": "S 82%, Ga 18%", "motion": "stretches Ga–S"}, {"frequency_cm-1": 389, "symmetry": "B3g", "relative_intensity": null, "raman_active": true, "kinetic_energy": "S 73%, Ga 26%", "motion": "stretches Ga–S"}, {"frequency_cm-1": 392, "symmetry": "Au", "relative_intensity": null, "raman_active": false, "kinetic_energy": "S 81%, Ga 19%", "motion": "stretches Ga–S"}, {"frequency_cm-1": 393, "symmetry": "B2g", "relative_intensity": null, "raman_active": true, "kinetic_energy": "S 72%, Ga 28%", "motion": "stretches Ga–S"}, {"frequency_cm-1": 394, "symmetry": "B3g", "relative_intensity": null, "raman_active": true, "kinetic_energy": "S 73%, Ga 27%", "motion": "stretches Ga–S"}, {"frequency_cm-1": 395, "symmetry": "B1g", "relative_intensity": null, "raman_active": true, "kinetic_energy": "S 75%, Ga 25%", "motion": "stretches Ga–S"}, {"frequency_cm-1": 399, "symmetry": "Ag", "relative_intensity": null, "raman_active": true, "kinetic_energy": "S 77%, Ga 23%", "motion": "stretches Ga–S"}, {"frequency_cm-1": 401, "symmetry": "B2g", "relative_intensity": null, "raman_active": true, "kinetic_energy": "S 74%, Ga 26%", "motion": "stretches Ga–S"}, {"frequency_cm-1": 408, "symmetry": "Ag", "relative_intensity": null, "raman_active": true, "kinetic_energy": "S 71%, Ga 29%", "motion": "stretches Ga–S"}, {"frequency_cm-1": 408, "symmetry": "B1g", "relative_intensity": null, "raman_active": true, "kinetic_energy": "S 71%, Ga 29%", "motion": "stretches Ga–S"}]}, "structure": {"origin_choice": 2, "cell": {"a": 12.257, "b": 20.592, "c": 21.041}, "sites": [["Sr", "8a", 0.125, 0.125, 0.125], ["Sr", "8b", 0.125, 0.125, 0.625], ["Sr", "16g", 0.125, 0.125, 0.3733], ["Ga", "32h", 0.0858, 0.3037, 0.2498], ["Ga", "32h", 0.1235, 0.2627, 0.7505], ["S", "32h", 0.0011, 0, 0.9182], ["S", "32h", 0.0012, 0.2503, 0.6685], ["S", "32h", 0.0062, 0.3451, 0.499], ["S", "32h", 0.0149, 0.0773, 0.751]], "relaxed_in": "r²SCAN", "starting_structure": "a calculated one from the Materials Project"}, "ground_state": {"method": "r²SCAN", "program": "dft", "energy_above_hull_meV_per_atom": 0, "magnetic_order": "none"}, "notes_on_the_results": {"notes": ["The second strongest line, at 290 cm⁻¹, is 97% as strong as the strongest, so a small error could make them change places.", "The Born charges, as means over directions and each element's atoms, are 2.54 for Sr, 2.55 for Ga and −1.91 for S. A line's dipole needn't follow from the mean Born charges, since their principal values run from 1.95 to 2.87 for Sr, from 1.71 to 3.22 for Ga and from −2.74 to −1.32 for S."]}, "run_times": {"this_property": ["r²SCAN DFPT Γ-point phonons, permittivity and Born charges with their ground state (56 atoms, 2×2×2 k-mesh, further k-points of its own for the field's response): 8.0 min on 16 vCPUs (Intel Xeon)."]}}